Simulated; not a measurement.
{"formula": "Ba4Bi2O", "space_group": "I4mm", "property": "point defect", "of": {"defect": "Bi vacancy", "site": ["Bi", "2a", 0, 0, 0.5276]}, "method": {"name": "DD-RSH-CAM supercell at one k-point, with the atoms held where r²SCAN+rVV10 left them after a search in PBEsol, and corrected for its size", "program": "VASP 6.6.1, with our DFT code for the band gap and the permittivities, our DFT code for the step to the valence-band top, and pydefect 0.10.1 for the correction", "known_error": "Seven anion vacancies' levels were 0.2 eV from measured ones on average. Any check of this hybrid's levels against measurement, here or in the notes, used r²SCAN's step from the supercell's highest filled level to the valence-band top. None was repeated with the hybrid's own step, which is used here. That step is calculated in our DFT code, and is taken to be the same in VASP."}, "notes": ["Charges from +3 to −3 were calculated, in a supercell of 56 atoms whose images lie 10.5 Å apart. There, at one mean-value k-point, away from Γ, VASP relaxed 18 defect structures with PBEsol, and then, with r²SCAN+rVV10, the best at each charge that the defect held. A relaxation stops, often at its first step in the second functional, once it is predicted to gain under 4 meV more in the first or 8 meV in the second, and that gain is counted. One that runs out of steps may have up to 50 meV left. The size correction (after Kumagai and Oba) uses a static permittivity of 19 to 24 by axis. Of two sites it is on the one that is lowest at a charge of +3, by 0.29 eV in PBEsol. Its other charges were started only there, and on another site its levels may differ.", "The remaining notes are on the crystal's structure and ground state.", "The ground state's two gaps alone don't show whether spin–orbit coupling has inverted the bands.", "Without spin–orbit coupling, the gap in r²SCAN+rVV10 of a compound of Pb, Bi or Po can be far wider than the real one, as it is in PbTe and Bi₂Te₃.", "With spin–orbit coupling a gap in r²SCAN+rVV10 is usually too narrow, unless the bands are inverted, so it needn't be nearer the real one than the gap without."], "caution": "Some of these results are doubtful; see the notes after them.", "structure": {"cell": {"a": 5.26, "c": 18.766}, "sites": [["Ba", "2a", 0, 0, 0], ["Ba", "2a", 0, 0, 0.3436], ["Ba", "4b", 0, 0.5, 0.1632], ["Bi", "2a", 0, 0, 0.5276], ["Bi", "2a", 0, 0, 0.8023], ["O", "2a", 0, 0, 0.144]], "relaxed_in": "r²SCAN+rVV10", "starting_structure": "a calculated one from the Materials Project"}, "values": {"host_band_gap_eV": 1.12, "stable_charges": [2, 1, 0], "transition_levels": [{"charges": "+2/+1", "above_valence_band_eV": 0.64, "below_conduction_band_eV": 0.47}, {"charges": "+1/0", "above_valence_band_eV": 1.12, "below_conduction_band_eV": 0.0, "kind": "shallow donor"}]}, "ground_state": {"method": "r²SCAN+rVV10", "program": "our DFT code", "energy_above_hull_meV_per_atom": 0, "magnetic_order": "none"}, "notes_on_the_results": {"notes": ["VASP then ran DD-RSH-CAM on four of the defect's structures and on the perfect cell, with the atoms held. Those are the states that were stable in r²SCAN or might become so, and the hybrid hasn't tested any other charge. The valence-band top is the perfect cell's highest level, moved by DD-RSH-CAM's own step from its k-point to the true top, and the gap of 1.1 eV is DD-RSH-CAM's by our DFT code. These values leave out spin–orbit coupling, which narrows the ground state's gap by 0.52 eV. The step from the perfect cell's highest filled level to the valence-band top is 0.42 eV, by two DD-RSH-CAM runs in our DFT code on r²SCAN+rVV10's structures: the perfect supercell at its one k-point, and the crystal's own cell on a k-mesh. Having only one k-point shifts that level, usually downwards through the exact exchange, and counting the step from it cancels that error. DD-RSH-CAM's share of exact exchange falls from 100% at short range to 11% at long range, which is the inverse of the crystal's electronic permittivity, and is half way between at 0.4 Å.", "As the Fermi level rises through the gap, the defect's charge goes from +2 to +1, then 0. (+2/+1) lies 0.64 eV above the valence-band top and 0.47 eV below the conduction-band bottom. (+1/0) is shallow: no deeper state of its electron was found, and a hydrogen-like model with a calculated band mass of 0.22 free-electron masses binds it by under 0.01 eV. No negative state was found to be stable in the gap (though the crossing (+1/−1) lies only 0.22 eV inside the conduction band).", "Counting from the valence-band top, the study from r²SCAN+rVV10's energies, in HSE06's gap of 1.1 eV, has (+2/+1) at 0.62 eV; (+1/0) shallow, under 0.01 eV from the conduction-band bottom by a hydrogen-like model. That puts (+2/+1) 0.45 eV below HSE06's conduction-band bottom. That study's figures are by VASP.", "At a charge of +2, with one unpaired electron, its 9 nearest Ba (at first 3.45 to 3.76 Å away) move by 0.1 to 0.3 Å outwards. At a charge of +1, its 9 nearest Ba (at first 3.45 to 3.76 Å away) move by up to 0.1 Å outwards and 0.1 Å inwards.", "A shallow level's depth isn't the hybrid's own, since the model takes its mass and permittivity from the study in r²SCAN. In our tests on nine oxides of Zn, Cd or main-group metals, DD-RSH-CAM's gap was always wider than the measured one, by 0.7 eV on average. So this gap may be too wide, and levels may lie nearer one edge or both than is given."]}, "run_times": {"this_property": ["Our DFT code, r²SCAN DFPT permittivity and Born charges with their ground state (7 atoms, 100 k-points, 600-point k-mesh for the density and further k-points of its own for the field's response): 94 s on 4 vCPUs (AMD EPYC 9R45).", "Our DFT code, RPA@r²SCAN dielectric matrix at one q-point with its ground state (7 atoms, 9 k-points, 1,083 empty bands, 150 eV screening cutoff): 38 s on 16 vCPUs (AMD EPYC).", "Our DFT code, DD-RSH-CAM single point (7 atoms, 75 k-points): 40 s on 16 vCPUs (AMD EPYC).", "Our DFT code, DD-RSH-CAM's screened stand-in single point with band energies (7 atoms, 75 k-points, bands at 1 k-point): 74 s on 16 vCPUs (AMD EPYC).", "Our DFT code, r²SCAN single point, 2 runs (7 atoms): 6 s (36 k-points) and 18 s (147 k-points) on 4 vCPUs (Intel Xeon).", "Our DFT code, r²SCAN single point with band energies, 2 runs (7 atoms, 100 k-points): 8 s (bands at 3 k-points) and 15 s (bands at 59 k-points) on 4 vCPUs.", "Our DFT code, HSE06 single point with band energies (7 atoms, 75 k-points, bands at 1 k-point): 65 s on 16 vCPUs (AMD EPYC).", "Our DFT code, r²SCAN single point with band energies (7 atoms, 64 k-points, bands at 4 k-points): 9 s on 4 vCPUs (AMD EPYC).", "Our DFT code, r²SCAN DFPT Γ-point phonons, permittivity and Born charges with their ground state (7 atoms, 100 k-points, 600-point k-mesh for the density and further k-points of its own for the field's response): 52 s on 16 vCPUs (AMD EPYC).", "pydefect, finite-size charge corrections, 24 runs: 2 to 5 s each on 4 vCPUs, summing to 61 s.", "Our DFT code, DD-RSH-CAM single point of the perfect supercell for the step to the valence-band top (56 atoms, 1 k-point): 2.1 min on 16 vCPUs (Intel Xeon).", "Our DFT code, DD-RSH-CAM single point with band edges for the step to the valence-band top (7 atoms, 75 k-points): 90 s on 16 vCPUs (Intel Xeon).", "Its runs, timed or not, include those on the perfect crystal, and the semilocal search for the defect's structures."]}}